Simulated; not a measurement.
{"guest": "O", "face": "ScSi(010)", "about": "O on the face and between the atoms under it. That bears on whether it gathers at the face of a growing film of ScSi, or is buried in it. The face was cut from the crystal with a = 3.98, b = 9.87, c = 3.66 Å, with Sc outermost.", "coverage": "1 O atom in the cell, or 1.7 on each nm²", "method": "Plane-wave PAW DFT in VASP 6.6.1, with its usual datasets at 450 eV. rev-vdW-DF2 made the structures, from the proposals of the learned potential PET-MAD. RPBE, BEEF-vdW and r²SCAN+rVV10 are single points on those, with all lengths scaled to each one's own lattice. The face is an ideal one, in a small cell with no other defect, and energies are electronic unless they say otherwise. The slab is Sc24Si24, 12.5 Å thick with its lowest 16 atoms held, in a cell of 0.58 nm² by 26.1 Å. Its k-mesh is 3×3 for structures and 4×4 shifted for energies, which are extrapolated from a Gaussian smearing of 0.2 eV, and have a dipole correction. The slab's runs have no spin, and each state was tested for a magnet from one start in rev-vdW-DF2. Against rev-vdW-DF2's, lengths are +1.2% in RPBE, +0.1% in BEEF-vdW, +0.2% in r²SCAN+rVV10. A depth is measured from the surface that a ball of radius 4 Å traces as it rolls over the film's nuclei. An atom is on the face where that is negative, shallow down to 2.15 Å, and deep from there to 4.3 Å.", "search": "PET-MAD relaxed 140 starts of the atom, on the face and under it, and found 12 minima that leave the other atoms on their sites. DFT relaxed the lowest few of each zone. A zone's state is the lowest that ended there. Any structure in which whole planes of the film had slid was set aside, even if lower, since these values are for the unfaulted film. PET-MAD then tried 30 bands between near minima, and 48 pushes of the atom. A top is the highest saddle that DFT converged on the lowest route that was found between two states, and was followed down on both sides. A route may begin at any site on the face whose depth is less than −0.8 Å, since moves along the face are taken to be easier. A lower state or route may exist, and a hop this near the face needn't have the bulk's barrier.", "known_errors": ["Our check against measurements, mostly quoted ones, had only lone atoms in pure metals, with no halogen and only two on a lattice site. It added the interstitials' zero-point energies. For the deepest H's energy against the enthalpy of solution in the bulk, in 14 cases (H), rev-vdW-DF2 was off by a mean 0.11 eV (24% of their mean size), and by 21% in the changes between them, which met our mark. The first figure is 42% in RPBE, 52% in BEEF-vdW and 23% in r²SCAN+rVV10. For the face's state against the deepest, beside the enthalpy of segregation, in 15 cases (C, S, Si and H), rev-vdW-DF2 was off by a mean 0.29 eV (23% of their mean size), and by 56% in the changes between them, which missed our mark. The first figure is 25% in RPBE, 25% in BEEF-vdW and 30% in r²SCAN+rVV10. Those on a lattice site were off by 0.70 eV (50%) and 0.75 eV (79%), against measurements that we had marked beforehand as weak.", "For the barriers against measured ones, most of which are of diffusion in the bulk and were set beside the inner hop's, in 15 cases (C, H, N and O), rev-vdW-DF2 was off by a mean 0.24 eV (18% of their mean size), and by 34% in the changes between them, which missed our mark. The first figure is 17% in RPBE, 19% in BEEF-vdW and 19% in r²SCAN+rVV10.", "In random samples, the differences between a case's states and tops moved by a mean 0.01 eV (1% of their mean size) and at most 0.10 eV, in 174 cases, with two more k-points each way in rev-vdW-DF2. Lone atoms' formation energies then moved by a mean 0.01 eV (1% of their mean size) and at most 0.14 eV, in 171 cases. The Bader charges' grid wasn't tested.", "Our DFT code, a second code with its own datasets, differed on the energies between states and tops by a mean 0.02 eV (1% of their mean size) and at most 0.14 eV, in 122 cases, and in r²SCAN+rVV10 by a mean 0.02 eV (1% of their mean size) and at most 0.15 eV, in 122 cases. It didn't repeat the formation energies.", "On lattice sites, a larger slab moved those differences in rev-vdW-DF2 by a mean 0.11 eV (13% of their mean size) and at most 0.53 eV, in 18 cases, and the formation energies by a mean 0.09 eV (5% of their mean size) and at most 0.59 eV, in 20 cases.", "Between the atoms, a larger slab moved those differences in rev-vdW-DF2 by a mean 0.08 eV (4% of their mean size) and at most 0.37 eV, in 9 cases, and the formation energies by a mean 0.05 eV (4% of their mean size) and at most 0.20 eV, in 9 cases.", "With three times the starts, on the same potential, 1 of 119 states and 1 of 15 tops were new or over 0.05 eV lower."], "states": {"on the face": {"formation_energy_eV": {"from": "H2O less H2, in the gas", "rev-vdW-DF2": -1.49, "RPBE": -1.21, "BEEF-vdW": -1.42, "r²SCAN+rVV10": -1.47, "range": "0.28 eV, 20% of their mean size", "signs": "agree"}, "in_rev-vdW-DF2": {"depth_Å": -1.48, "height_over_the_clean_face's_outermost_atoms_Å": 1.56, "nearest_neighbours_Å": {"Sc": [1.94, 1.94]}, "bader_charge_e": -1.2, "largest_move_of_a_film_atom_Å": 0.47, "strain_energy_of_the_film_without_its_guests_on_the_structures_mesh_eV": 1.15, "wavenumbers_cm-1": "180 421 492", "it_and_its_neighbours_Å": "O 0.00 0.00 1.56; Sc 0.00 -1.53 0.36; Sc 0.00 1.53 0.36"}}, "shallow": {"formation_energy_eV": {"from": "H2O less H2, in the gas", "rev-vdW-DF2": -0.61, "RPBE": -0.02, "BEEF-vdW": -0.33, "r²SCAN+rVV10": -0.59, "range": "0.59 eV, 152% of their mean size", "signs": "too near zero to tell"}, "energy_over_that_on_the_face_eV": {"rev-vdW-DF2": 0.88, "RPBE": 1.2, "BEEF-vdW": 1.08, "r²SCAN+rVV10": 0.88, "range": "0.32 eV, 32% of their mean size", "signs": "agree"}, "in_rev-vdW-DF2": {"depth_Å": 1.73, "height_over_the_clean_face's_outermost_atoms_Å": -2.14, "nearest_neighbours_Å": {"Si": [1.72], "Sc": [2.09, 2.09, 2.09]}, "bader_charge_e": -1.55, "largest_move_of_a_film_atom_Å": 0.41, "strain_energy_of_the_film_without_its_guests_on_the_structures_mesh_eV": 0.91, "wavenumbers_cm-1": "317 466 582", "it_and_its_neighbours_Å": "O 0.00 0.00 -2.14; Si -1.72 0.00 -2.01; Sc 0.58 0.00 -0.13; Sc 0.74 1.88 -2.67; Sc 0.74 -1.88 -2.67"}}, "deep": {"formation_energy_eV": {"from": "H2O less H2, in the gas", "rev-vdW-DF2": -1.39, "RPBE": -0.74, "BEEF-vdW": -1.09, "r²SCAN+rVV10": -1.4, "range": "0.66 eV, 57% of their mean size", "signs": "agree"}, "energy_over_that_on_the_face_eV": {"rev-vdW-DF2": 0.1, "RPBE": 0.48, "BEEF-vdW": 0.32, "r²SCAN+rVV10": 0.08, "range": "0.40 eV, 163% of their mean size", "signs": "agree"}, "in_rev-vdW-DF2": {"depth_Å": 3.68, "height_over_the_clean_face's_outermost_atoms_Å": -3.89, "nearest_neighbours_Å": {"Sc": [2.12, 2.12, 2.12, 2.12], "Si": [2.51, 2.51]}, "bader_charge_e": -1.34, "largest_move_of_a_film_atom_Å": 0.22, "strain_energy_of_the_film_without_its_guests_on_the_structures_mesh_eV": 0.53, "wavenumbers_cm-1": "339 357 399", "it_and_its_neighbours_Å": "O 0.00 0.00 -3.89; Sc -1.95 0.00 -4.72; Sc 1.95 0.00 -4.72; Sc 0.00 -1.71 -2.63; Sc 0.00 1.71 -2.63; Si 0.00 1.93 -5.50; Si 0.00 -1.93 -5.49"}}}, "barriers": {"rates": "By transition-state theory for one atom, at kT/h over the highest in free energy of the top and the two states, with no tunnelling or count of equivalent paths. Only that atom vibrates, harmonically and as in rev-vdW-DF2, with modes under 50 cm⁻¹ raised to that. At a top it has the two modes across its own motion.", "°C": [200, 300, 400], "from the face to the shallow state": {"route": "PET-MAD's route has 2 saddles, of which DFT tried the highest 2.", "inward": {"barrier_eV": {"rev-vdW-DF2": 2.22, "RPBE": 2.43, "BEEF-vdW": 2.43, "r²SCAN+rVV10": 2.29, "range": "0.21 eV, 9% of their mean size"}, "rev-vdW-DF2_zero_point_change_to_the_top_eV": 0.0, "rev-vdW-DF2_prefactor_at_300_°C_per_s": "3.7e+12", "log10_rate_constant_per_s": {"rev-vdW-DF2": [-11.0, -6.9, -4.0], "RPBE": [-13.3, -8.8, -5.6], "BEEF-vdW": [-13.2, -8.7, -5.6], "r²SCAN+rVV10": [-11.8, -7.5, -4.5], "range": [2.3, 1.9, 1.6]}}, "outward": {"barrier_eV": {"rev-vdW-DF2": 1.34, "RPBE": 1.24, "BEEF-vdW": 1.34, "r²SCAN+rVV10": 1.41, "range": "0.17 eV, 13% of their mean size"}, "rev-vdW-DF2_zero_point_change_to_the_top_eV": -0.02, "rev-vdW-DF2_prefactor_at_300_°C_per_s": "6.5e+12", "log10_rate_constant_per_s": {"rev-vdW-DF2": [-1.2, 1.2, 3.0], "RPBE": [-0.2, 2.1, 3.7], "BEEF-vdW": [-1.3, 1.2, 2.9], "r²SCAN+rVV10": [-2.0, 0.6, 2.4], "range": [1.8, 1.5, 1.3]}}, "top_in_rev-vdW-DF2": {"depth_Å": 1.32, "height_over_the_clean_face's_outermost_atoms_Å": -1.27, "nearest_neighbours_Å": {"Si": [1.73], "Sc": [1.94, 2.0]}, "bader_charge_e": -1.47, "largest_move_of_a_film_atom_Å": 1.29, "strain_energy_of_the_film_without_its_guests_on_the_structures_mesh_eV": 1.43, "wavenumbers_cm-1": "497 558", "it_and_its_neighbours_Å": "O 0.00 0.00 -1.27; Si -1.19 0.94 -2.10; Sc 0.90 0.86 0.21; Sc 1.02 -0.94 -2.72"}, "minima_on_its_two_sides_in_rev-vdW-DF2": {"outer": {"is": "on the face", "depth_Å": -1.35, "eV_against_the_top_on_the_structures_mesh": -2.15}, "inner": {"is": "shallow", "depth_Å": 1.75, "eV_against_the_top_on_the_structures_mesh": -1.31}}}, "from the shallow state to the deep state": {"route": "PET-MAD's route has 2 saddles, of which DFT tried the highest 2.", "inward": {"barrier_eV": {"rev-vdW-DF2": 0.37, "RPBE": 0.33, "BEEF-vdW": 0.33, "r²SCAN+rVV10": 0.34, "range": "0.04 eV, 12% of their mean size"}, "rev-vdW-DF2_zero_point_change_to_the_top_eV": -0.03, "rev-vdW-DF2_prefactor_at_300_°C_per_s": "8.0e+12", "log10_rate_constant_per_s": {"rev-vdW-DF2": [9.3, 10.0, 10.4], "RPBE": [9.7, 10.3, 10.7], "BEEF-vdW": [9.7, 10.3, 10.7], "r²SCAN+rVV10": [9.5, 10.2, 10.6], "range": [0.4, 0.3, 0.3]}}, "outward": {"barrier_eV": {"rev-vdW-DF2": 1.14, "RPBE": 1.04, "BEEF-vdW": 1.09, "r²SCAN+rVV10": 1.14, "range": "0.10 eV, 9% of their mean size"}, "rev-vdW-DF2_zero_point_change_to_the_top_eV": -0.01, "rev-vdW-DF2_prefactor_at_300_°C_per_s": "5.9e+12", "log10_rate_constant_per_s": {"rev-vdW-DF2": [0.7, 2.8, 4.3], "RPBE": [1.8, 3.7, 5.1], "BEEF-vdW": [1.3, 3.3, 4.8], "r²SCAN+rVV10": [0.7, 2.8, 4.3], "range": [1.1, 0.9, 0.8]}}, "top_in_rev-vdW-DF2": {"depth_Å": 2.62, "height_over_the_clean_face's_outermost_atoms_Å": -2.97, "nearest_neighbours_Å": {"Si": [1.74], "Sc": [2.09, 2.09, 2.12]}, "bader_charge_e": -1.55, "largest_move_of_a_film_atom_Å": 0.33, "strain_energy_of_the_film_without_its_guests_on_the_structures_mesh_eV": 0.47, "wavenumbers_cm-1": "421 435", "it_and_its_neighbours_Å": "O 0.00 0.00 -2.97; Si 1.42 0.00 -1.97; Sc -0.88 -1.86 -2.64; Sc -0.88 1.86 -2.64; Sc 1.11 0.00 -4.78"}, "minima_on_its_two_sides_in_rev-vdW-DF2": {"outer": {"is": "shallow", "depth_Å": 1.74, "eV_against_the_top_on_the_structures_mesh": -0.35}, "inner": {"is": "deep", "depth_Å": 3.68, "eV_against_the_top_on_the_structures_mesh": -1.07}}}}, "doubts": ["Some of these results are doubtful; see the notes after them."], "notes_on_the_results": {"doubts": ["The shallow state may be a magnet, as its test with spin gave no usable energy.", "The deep state may be a magnet, as its test with spin gave no usable energy.", "The top before the shallow state may be a magnet, as its test with spin gave no usable energy.", "The top before the deep state may be a magnet, as its test with spin gave no usable energy."]}, "run_times": ["rev-vdW-DF2 single points on a crystal at several volumes in VASP (4 atoms): 665 s on 16 vCPUs (AMD EPYC).", "RPBE single points on a crystal at several volumes in VASP (4 atoms): 237 s on 16 vCPUs (AMD EPYC).", "BEEF-vdW single points on a crystal at several volumes in VASP (4 atoms): 801 s on 16 vCPUs (Intel Xeon).", "r²SCAN+rVV10 single points on a crystal at several volumes in VASP (4 atoms): 716 s on 16 vCPUs (Intel Xeon).", "a search with the learned potential PET-MAD, 6 runs (48 to 49 atoms): 2 to 1,397 s each on 16 vCPUs (AMD EPYC, Intel Xeon).", "rev-vdW-DF2 relaxation of a slab in VASP, with the learned potential PET-MAD choosing the steps, 13 runs (48 to 49 atoms): 471 to 2,655 s each on 16 vCPUs (AMD EPYC, Intel Xeon).", "rev-vdW-DF2 single point on a slab in VASP, with Bader's charges by critic2, 8 runs (48 to 49 atoms): 404 to 949 s each on 16 vCPUs (AMD EPYC, Intel Xeon).", "RPBE, BEEF-vdW and r²SCAN+rVV10 single points on a slab in VASP, 6 runs (48 to 49 atoms): 854 to 2,297 s each on 16 vCPUs (AMD EPYC, Intel Xeon).", "rev-vdW-DF2 test for spin in VASP (48 atoms): 1,075 s on 16 vCPUs (Intel Xeon).", "rev-vdW-DF2 test for spin, force constants of a guest, and single point without it in VASP, 5 runs (49 atoms): 2,006 to 2,566 s each on 16 vCPUs (AMD EPYC, Intel Xeon).", "rev-vdW-DF2 search for a saddle in VASP, with the learned potential PET-MAD choosing the steps, 4 runs (49 atoms): 856 to 1,471 s each on 16 vCPUs (AMD EPYC, Intel Xeon).", "rev-vdW-DF2 band between two minima in VASP, with the learned potential PET-MAD choosing the steps, 2 runs (49 atoms): 1,298 to 2,755 s each on 32 vCPUs (AMD EPYC).", "rev-vdW-DF2 relaxations from a saddle's two sides in VASP, with the learned potential PET-MAD choosing the steps, 2 runs (49 atoms): 1,585 to 5,165 s each on 16 vCPUs (AMD EPYC, Intel Xeon).", "rev-vdW-DF2 relaxation of a molecule, and its single points in four functionals, in VASP, 2 runs (2 to 3 atoms): 132 to 209 s each on 16 vCPUs (AMD EPYC)."]}